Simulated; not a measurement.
{"formula": "Li3Pt2In3", "space_group": "R3m", "property": "orbital make-up of the electronic states", "method": {"name": "r²SCAN, with Löwdin's projections of the states", "program": "our DFT code", "known_error": "In our tests on 61 crystals, our DFT code and VASP agreed within 0.05 eV on a centre and 1 point on a share nine times in ten, but another choice of orbitals often changes a share by 10 to 60% of itself, and typically moves a centre by 0.1 eV, or by 0.3 for an early metal's d and 0.7 for a metal's p."}, "notes": ["Our DFT code projects the states on free atoms' orbitals, made orthogonal by Löwdin's method, and our own script averages over energy, so counts and shares are approximate.", "A shell's centre is the mean energy of the middle 80% of its filled states, over all its element's atoms, and its marks are the means around their 10% and 90% points. Its count includes its share of the bonds, so a formally empty shell has one too.", "Energies are from the Fermi level, and states are counted down to −12 eV, or −17 for In 5s and In 5p. A shell may have gaps between its marks, so its centre is a mean and needn't be a level. Weight in a distant band can pull a mark far out, and the centre too.", "Densities of states are of both spins, and are converged to about 5%, except beside narrow peaks and in dips. Those at the Fermi level are averaged over about 0.1 eV, so beside a steep edge they take in its tail.", "The rest of the states lies in shells that aren't named, such as most elements' outer s, or in no orbital, as between the atoms. Most metals' empty p shells aren't projected on, so their neighbours' counts and shares take in part of that weight.", "These states are calculated without spin–orbit coupling, which would split In 5p and Pt 5d."], "values": {"filled_shells": {"Pt 5d": {"electrons_per_atom": 9.1, "centre_eV": -3.34, "lower_mark_eV": -4.6, "upper_mark_eV": -2.1}, "In 5s": {"electrons_per_atom": 1.2, "centre_eV": -6.14, "lower_mark_eV": -8.6, "upper_mark_eV": -1.8}, "In 5p": {"electrons_per_atom": 2.4, "centre_eV": -3.27, "lower_mark_eV": -6.9, "upper_mark_eV": -0.6}}, "states_at_the_fermi_level_per_eV_per_atom": 0.3, "mean_states_per_eV_per_atom_in_ranges_from_the_fermi_level": {"−1.5 to 0 eV": 0.3, "−0.3 to 0 eV": 0.25, "0 to 0.3 eV": 0.31, "0 to 1.5 eV": 0.24}, "shares_at_the_fermi_level_percent": {"In 5p": 57, "Pt 5d": 20, "In 5s": 8, "the rest": 15}, "states_at_the_fermi_level_per_eV_per_atom_of_its_element": {"Pt 5d": 0.24, "In 5s": 0.065, "In 5p": 0.47}}, "structure": {"cell": {"a": 4.565, "c": 22.337}, "sites": [["Li", "3a", 0, 0, 0], ["Li", "3a", 0, 0, 0.1238], ["Li", "3a", 0, 0, 0.4961], ["Pt", "3a", 0, 0, 0.249], ["Pt", "3a", 0, 0, 0.7448], ["In", "3a", 0, 0, 0.3767], ["In", "3a", 0, 0, 0.6209], ["In", "3a", 0, 0, 0.8676]], "relaxed_in": "r²SCAN", "starting_structure": "a calculated one from the Alexandria database"}, "ground_state": {"method": "r²SCAN", "program": "our DFT code", "energy_above_hull_meV_per_atom": 0, "magnetic_order": "none"}, "notes_on_the_results": {"notes": ["Within 1.5 eV of the Fermi level the density of states, per eV and atom and averaged over about 0.1 eV, is highest (0.37) at −1.05 eV. Within 1.5 eV of the Fermi level it is lowest (0.16) at the upper end of that range."]}, "run_times": {"this_property": ["Our DFT code, r²SCAN single point with density of states (8 atoms, 9×9×9 k-mesh, 17×17×17 k-mesh for the density of states): 67 s on 16 vCPUs (Intel Xeon)."]}}